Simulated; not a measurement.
{"formula": "Fe2Si", "space_group": "P-3m1", "property": "thermal expansion", "method": {"name": "the quasi-harmonic approximation to first order (Grüneisen's relation), by finite displacements in r²SCAN", "program": "The DFT code for the forces and stresses, with our own scripts for the phonons and their sums", "known_error": "In our test of r²SCAN on 24 metals, mostly elements, the mean coefficient near 300 K was typically 10% from the measured one, and nine in ten were within 27%, while along an axis r²SCAN and PBEsol differed by up to 7 × 10⁻⁶/K in seven metals, and by 17 in a layered one."}, "notes": ["The phonons are frozen waves at 2 special wavevectors, in supercells of up to 24 atoms, with the crystal pulled and pushed by up to 0.8%.", "The modes and the stiffness are kept as at 0 K, so above 300 K a real crystal's coefficient usually rises further than these do.", "The full quasi-harmonic approximation, which lets the crystal soften as it swells, is no surer than the first order. Here the full approximation takes each frequency as a straight line in the strain. In our test on seven cubic crystals, a fifth to a third of its rise over the first-order value came from that simplification.", "In our test, a finer set of wavevectors typically moved the Grüneisen parameter of a group of modes by under 0.1, but by up to 0.4, and its mean frequency by up to 6%.", "The listed modes are at the volume of 0 K, and their Grüneisen parameters are for pressure from all sides. A single mode's is less sure than a group's, above all at a low frequency.", "In a metal the axes are much less sure than their mean.", "Left out are defects, melting and other changes of phase, and any anharmonicity beyond the modes' shift with strain.", "The spins are held in their order of 0 K at every temperature, so the change of volume as that order is lost, as in Invar, is left out too, as is their heat capacity.", "Heat's excitation of an ion's low-lying d or f levels isn't calculated, so where such levels are unequally filled the axes can be far off.", "In our test of r²SCAN on magnetic metals, the mean coefficient was 1% too high for Fe, 18% too high for Co, 19% too low for Ni (against values from memory), and 2.4 times the measured one for Cr, which is near its Néel point.", "A mean coefficient is over the directions, and at one temperature unless a range is named. The bulk moduli are Reuss's bound. Those at 0 and 300 K are the static lattice's at those temperatures' volumes, so they have only the softening that comes from swelling. The modes are grouped by frequency, and their Grüneisen parameters are weighted by heat capacity. Those, the thermal pressures and any compliances are at the volume of 0 K with zero-point motion, and the mean coefficient is the thermal pressure over three times the modulus there.", "Wavevectors q are in the reciprocal axes of the conventional cell.", "The remaining notes are on the crystal's structure and ground state.", "r²SCAN puts the magnetic metals Cr, Fe and Co too low in energy beside many of their compounds, so one that has been made can seem unstable, most of all where that element is among its competing phases.", "r²SCAN can give a metal moments that are too large, or that the real one lacks, and can choose the wrong order."], "values": {"mean_linear_expansion_at_300_K_1e-6_per_K": 10.9, "expansion_by_axis_at_300_K_1e-6_per_K": {"a": 10.2, "b": 10.2, "c": 12.4}, "thermal_pressure_by_axis_at_300_K_MPa_per_K": {"a": 7.3, "b": 7.3, "c": 7.6}, "compliances_at_0_K_per_TPa": {"S11 + S12": 1.92, "S13": -0.5, "S33": 2.58}, "mean_linear_expansion_by_temperature_1e-6_per_K": {"100 K": 4.4, "200 K": 9.2, "300 K": 10.9, "400 K": 11.7, "500 K": 12.2, "700 K": 12.7, "1000 K": 13.2, "1300 K": 13.5}, "mean_linear_expansion_from_300_to_1000_K_1e-6_per_K": 12.4, "fully_quasi_harmonic_expansion_at_300_K_1e-6_per_K": 11.7, "electrons_part_of_expansion_1e-6_per_K": 0.3, "mean_gruneisen_parameter_at_300_K": 2.18, "mean_frequency_by_third_of_the_modes_cm-1": {"lowest": 185, "middle": 275, "highest": 362}, "gruneisen_parameter_by_third_of_the_modes": {"lowest": 2.3, "middle": 2.0, "highest": 2.1}, "part_of_mean_expansion_by_third_of_the_modes_1e-6_per_K": {"lowest": 4.1, "middle": 3.4, "highest": 3.1}, "thermal_pressure_at_300_K_MPa_per_K": 7.4, "zero_point_swelling_percent_of_volume": 0.71, "volume_at_300_K_Å3_per_atom": 10.69, "density_at_300_K_g_per_cm3": 7.24, "static_bulk_modulus_GPa": 234, "bulk_modulus_at_0_K_GPa": 226, "bulk_modulus_at_300_K_GPa": 219, "heat_capacity_at_constant_pressure_at_300_K_J_per_K_mol_atoms": 22.2, "specific_heat_at_300_K_J_per_g_K": 0.476, "electrons_part_of_heat_capacity_J_per_K_mol_atoms": 0.2, "calculated_wavevectors": [{"at": "q = (0, 0, 1/4)", "percent_of_zone": 25.0, "modes_as_cm-1_and_gruneisen_parameter": [[72, 2.0], [72, 2.0], [127, 2.6], [193, 1.97], [193, 1.97], [257, 2.66], [267, 2.18], [267, 2.18], [280, 2.18], [300, 2.02], [300, 2.02], [314, 2.51], [345, 2.18], [351, 2.47], [355, 1.87], [355, 1.87], [371, 1.73], [371, 1.73]]}, {"at": "q = (1/2, 0, 1/4)", "percent_of_zone": 75.0, "modes_as_cm-1_and_gruneisen_parameter": [[174, 2.18], [189, 2.31], [192, 2.94], [199, 1.95], [213, 2.85], [216, 2.12], [226, 1.76], [255, 2.29], [270, 1.82], [276, 1.96], [280, 1.82], [310, 1.96], [336, 2.22], [344, 1.98], [365, 1.72], [367, 2.41], [384, 2.04], [386, 2.27]]}]}, "measured": ["Measured on Fe2Si (phase not stated): density 7 g/cm³."], "structure": {"cell": {"a": 3.898, "c": 4.813}, "sites": [["Fe", "1a", 0, 0, 0], ["Fe", "1b", 0, 0, 0.5], ["Fe", "2d", "1/3", "2/3", 0.1789], ["Si", "2d", "1/3", "2/3", 0.6797]], "relaxed_in": "r²SCAN", "starting_structure": "a calculated one from the Materials Project"}, "ground_state": {"method": "r²SCAN", "program": "dft", "energy_above_hull_meV_per_atom": 28, "magnetic_order": "antiferromagnetic"}, "notes_on_the_results": {"notes": ["The wavevectors were chosen by the learned potential PET-OMat, which gives 12.0 × 10⁻⁶/K for the mean coefficient at 300 K, on a structure that the potential relaxed and DFT didn't. In our tests such a set typically missed a denser one's mean coefficient by 1%, and one time in ten by 4%, and an axis by three times as much.", "No mode at these wavevectors has a negative Grüneisen parameter.", "In DFT the crystal has no imaginary mode at the wavevectors that were calculated for these numbers, near the volume that zero-point motion gives it. The electrons are smeared by 0.25 eV, which can hide an instability that comes from states near the Fermi level. The crystal is stable throughout the zone in the learned potential PET-OMat, on a structure that the potential relaxed and DFT didn't.", "A separate calculation of its harmonic spectrum, by frozen waves, found no imaginary mode at its own wavevectors."]}, "run_times": {"this_property": ["The learned potential PET-OMat, relaxation, and quasi-harmonic phonons in supercells (6-atom unit cell): 68 s on 4 vCPUs (AMD EPYC).", "r²SCAN single point, 50 runs (spin-polarised): from 13 s (12 atoms, 845 k-points) to 1.8 min (24 atoms, 120 k-points) on 16 vCPUs (AMD EPYC), summing to 51 min.", "Together these used 14 vCPU-hours."]}}